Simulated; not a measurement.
{"material": "Immm V₃B₄(112) on P6/mmm CoSn(10-10)", "family": "joints between two conductors", "design": {"substrate": "CoSn", "film": "V3B4", "fit": 1}, "method": "One abrupt interface between two stoichiometric slabs in vacuum, at 0 K, with the film strained to the substrate. Indices are on the axes of each space group's standard setting. Each crystal was relaxed beforehand in r²SCAN+rVV10 in VASP. The learned potential PET-MAD ranked its faces and endings, and with D3 chose the arrangement, and but for magnetic metals and some other magnets set the film's thinning and inner displacements and each slab's far face, which DFT holds as they are. r²SCAN+rVV10 in our DFT code (PAW, 480 eV, dipole correction) relaxed up to 6 Å on each side of the interface, and the same atoms of each slab alone, for up to three pairs of endings. The values are those of the pair with the highest work of separation less the cost of its two cuts, which is the potential's less what the bare slabs gain in DFT.", "check_against_measurements": {"summary": "The works were compared with published values for 30 pairs. The 6 pairs of solid elements, whose values rest on estimated surface energies, were 0.27 J/m² off (root mean square), but the 24 of a metal on a carbide, nitride or boride, mostly measured as liquid drops and then raised by 28% (the median by which the solid metals' calculated surface energies exceed their liquids' measured surface tensions), were 1.3 J/m² too high on average, and their differences hardly beat predicting none (1.15 against 1.26 J/m²). The work functions of 41 faces, nearly all of elements, were 0.31 eV off, and 0.11 eV too low on average. Works between other compounds, and the distance, are unchecked. About a fifth of the library was added after this comparison: most of its magnets, ordered alloys and semimetals, every crystal of over 24 atoms, and those with Pr, Nd or a noble gas.", "properties": {"work of separation": {"bar": "missed, with an error in a change of 1.18 J/m², against a bar of 0.45 and 1.44 for predicting no change", "least_change_taken_as_resolved": "1.45 J/m²"}, "contact potential": {"bar": "missed, with an error in a change of 0.41 eV, against a bar of 0.30 and 0.82 for predicting no change", "least_change_taken_as_resolved": "0.45 eV"}}}, "warnings": ["CoSn is taken to have no magnetic order, and so has no spin here, whether or not r²SCAN would give it a moment.", "Nothing tests how far the two crystals would react in time, or whether this interface could be grown. Other faces, endings or oxygen contents can give very different values."], "substrate": {"formula": "CoSn", "space_group": "P6/mmm", "lattice_lengths_A": [5.231, 5.231, 4.174], "face": "(10-10)", "cells_in_the_ending": 1, "outer_planes_before_relaxing": "CoSn, Sn at 1.5 Å, Co₂ at 2.3 Å", "on_the_relaxed_bare_face": "each element's outermost atom lies at a depth of 0.0 Å for Co and 0.0 Å for Sn", "bare_work_function_eV": 4.37}, "film": {"formula": "V3B4", "space_group": "Immm", "lattice_lengths_A": [2.967, 3.022, 13.148], "face": "(112)", "cells_in_the_ending": 1, "outer_planes_before_relaxing": "VB₂, V₂B at 0.6 Å, B at 0.9 Å, VB₂ at 2.1 Å", "on_the_relaxed_bare_face": "each element's outermost atom lies at a depth of 0.0 Å for B and 0.3 Å for V", "note": "The lattice lengths are the unstrained crystal's, and the bare levels the strained film's.", "bare_work_function_eV": 4.81}, "fit": "3 cells of V₃B₄(112) on 4 of CoSn(10-10), with [1-10] along [0001], in 87.3 Å² and 198 atoms; the film is strained by +1.0% and −1.5% in the plane and +0.1% along its normal", "values": {"work_of_separation_J_per_m2": 3.1, "shortest_distance_across_A": 1.85, "contact_potential_eV": 0.44}, "standard_errors": {}, "definitions": {"work_of_separation_J_per_m2": "The energy to part the interface into two relaxed slabs, with the film still strained.", "shortest_distance_across_A": "The shortest distance between an atom of the substrate and one of the film.", "contact_potential_eV": "The film's work function less the substrate's, on the bare faces that join."}, "search": ["the learned potential PET-MAD, with D3's dispersion, relaxed 32 placings of 2 pairs of endings, and has a work of separation of 3.35 J/m² for this one", "CoSn ends, before relaxing and in one cell of its face, in CoSn, Sn at 1.5 Å, Co₂ at 2.3 Å", "V₃B₄ ends, before relaxing and in one cell of its face, in VB₂, V₂B at 0.6 Å, B at 0.9 Å, VB₂ at 2.1 Å"], "other_endings": ["in the same DFT with CoSn ending in Sn, Co₂ at 0.8 Å, Sn at 1.5 Å, which ranks 0.17 J/m² behind: contact potential +0.49 eV and work of separation 2.92 J/m², with a bare work function of 4.32 eV for CoSn and B–Co nearest across (its joined cell's furthest atom, of Co, moved 2.54 Å; less sure, for a rearranged joined cell and the start of a reaction or of mixing)"], "bonding": "shortest distance across 1.85 Å (B–Co, the film's atom first); contacts within 1.17 times their covalent radii and 0.7 Å of both atoms' shortest: B–Co 6.9 per nm² at 1.85–2.11 Å, B–Sn 4.6 per nm² at 2.26–2.53 Å, V–Co 4.6 per nm² at 2.33–2.77 Å, V–Sn 8.0 per nm² at 2.67–3.25 Å", "structure": {"cell_A": [[4.174, 0.0, 0.0], [0.0, 20.924, 0.0], [0.0, 0.0, 38.4]], "symbols": "Sn Co Co Sn Co Sn Sn Co Co Sn Co Sn Sn Co Co Sn Co Sn Sn Co Co Sn Co Sn Sn Co Co Sn Co Sn Sn Co Co Sn Co Sn Sn Co Co Sn Co Sn Sn Co Co Sn Co Sn Sn Co Co Sn Co Sn Sn Co Co Sn Co Sn Sn Co Co Sn Co Sn Sn Co Co Sn Co Sn B B V V V B B B B V V V B B B B V V V B B B B V V V B B B B V V V B B B B V V V B B B B V V V B B B B V V V B B B B V V V B B B B V V V B B B B V V V B B B B V V V B B B B V V V B B B B V V V B B B B V V V B B B B V V V B B B B V V V B B B B V V V B B", "substrate_atoms": 72, "positions_from_the_learned_potential_A": [[2.08, 20.92, 6.87], [4.17, 1.23, 7.8], [4.17, 4.0, 7.8], [2.08, 2.61, 8.29], [4.17, 2.62, 9.9], [0.01, 5.23, 9.99], [2.09, 2.62, 11.4], [0.0, 3.92, 12.2], [0.0, 1.31, 12.2], [2.09, 5.23, 12.95], [0.02, 5.26, 14.46], [4.17, 2.61, 14.47], [2.04, 20.9, 16.04], [4.12, 1.33, 16.81], [4.17, 3.91, 16.65], [1.99, 2.63, 17.69], [4.03, 2.93, 19.01], [3.93, 20.74, 18.86], [2.08, 5.23, 6.87], [4.17, 6.46, 7.8], [4.17, 9.23, 7.8], [2.08, 7.85, 8.29], [4.17, 7.85, 9.9], [0.01, 10.46, 9.99], [2.09, 7.85, 11.4], [0.0, 9.15, 12.2], [0.0, 6.54, 12.2], [2.09, 10.46, 12.95], [0.03, 10.44, 14.45], [0.06, 7.85, 14.45], [2.13, 5.25, 15.99], [0.13, 6.61, 16.72], [0.14, 9.15, 16.72], [2.35, 7.91, 17.71], [0.52, 8.0, 19.29], [4.15, 5.4, 18.83], [2.08, 10.46, 6.87], [4.17, 11.69, 7.8], [4.17, 14.46, 7.8], [2.08, 13.08, 8.29], [4.17, 13.08, 9.9], [0.01, 15.69, 9.99], [2.09, 13.08, 11.4], [0.0, 14.39, 12.2], [0.0, 11.77, 12.2], [2.09, 15.69, 12.95], [4.15, 15.69, 14.42], [0.0, 13.06, 14.39], [2.15, 10.45, 15.97], [0.01, 11.82, 16.63], [4.15, 14.32, 16.58], [2.06, 13.07, 17.56], [4.17, 13.11, 18.98], [0.02, 10.59, 18.79], [2.08, 15.69, 6.87], [4.17, 16.92, 7.8], [4.17, 19.69, 7.8], [2.08, 18.31, 8.29], [4.17, 18.31, 9.9], [0.01, 0.0, 9.99], [2.09, 18.31, 11.4], [0.0, 19.62, 12.2], [0.0, 17.0, 12.2], [2.09, 20.92, 12.95], [4.15, 20.92, 14.5], [4.15, 18.31, 14.44], [2.04, 15.69, 15.93], [4.12, 16.99, 16.63], [4.12, 19.51, 16.75], [2.02, 18.22, 17.71], [4.14, 17.96, 19.1], [3.79, 15.54, 18.69], [3.93, 9.03, 31.53], [2.91, 11.96, 31.36], [1.79, 8.43, 31.27], [0.75, 11.11, 31.0], [3.9, 13.84, 30.84], [2.86, 10.3, 31.06], [1.82, 13.14, 30.81], [1.88, 9.76, 29.57], [0.83, 12.62, 29.39], [3.95, 9.08, 29.34], [2.91, 11.79, 29.08], [1.88, 7.52, 28.88], [0.83, 10.96, 28.84], [3.97, 13.83, 28.66], [3.99, 10.4, 27.55], [2.95, 13.27, 27.37], [1.9, 9.74, 27.34], [0.87, 12.45, 27.09], [4.01, 8.18, 26.86], [2.96, 11.62, 26.84], [1.92, 7.52, 26.65], [1.94, 11.05, 25.55], [0.9, 13.93, 25.36], [4.03, 10.4, 25.34], [2.99, 13.1, 25.09], [1.95, 8.83, 24.85], [0.91, 12.28, 24.81], [4.03, 8.17, 24.65], [4.06, 11.71, 23.51], [3.0, 7.59, 23.35], [1.98, 11.05, 23.29], [0.95, 13.76, 23.07], [4.05, 9.47, 22.86], [3.04, 12.93, 22.78], [1.96, 8.8, 22.64], [2.02, 12.41, 21.42], [0.94, 8.22, 21.3], [4.11, 11.7, 21.28], [3.09, 14.44, 21.15], [1.98, 10.1, 20.88], [0.98, 13.6, 20.72], [4.02, 9.4, 20.71], [3.93, 2.06, 31.53], [2.91, 4.99, 31.36], [1.79, 1.46, 31.27], [0.75, 4.13, 31.0], [3.9, 6.86, 30.84], [2.86, 3.33, 31.06], [1.82, 6.16, 30.81], [1.88, 2.78, 29.57], [0.83, 5.64, 29.39], [3.95, 2.11, 29.34], [2.91, 4.81, 29.08], [1.88, 0.55, 28.88], [0.83, 3.99, 28.84], [3.97, 6.86, 28.66], [3.99, 3.42, 27.55], [2.95, 6.3, 27.37], [1.9, 2.77, 27.34], [0.87, 5.47, 27.09], [4.01, 1.2, 26.86], [2.96, 4.65, 26.84], [1.92, 0.55, 26.65], [1.94, 4.08, 25.55], [0.9, 6.96, 25.36], [4.03, 3.43, 25.34], [2.99, 6.12, 25.1], [1.96, 1.86, 24.88], [0.91, 5.3, 24.84], [4.05, 1.21, 24.68], [4.06, 4.74, 23.55], [3.04, 0.64, 23.4], [1.98, 4.08, 23.34], [0.91, 6.76, 23.09], [4.1, 2.52, 22.91], [3.01, 5.94, 22.81], [2.01, 1.88, 22.69], [2.0, 5.39, 21.46], [1.04, 1.3, 21.35], [4.1, 4.67, 21.38], [2.99, 7.41, 21.16], [2.05, 3.15, 20.86], [0.94, 6.57, 20.78], [4.13, 2.52, 20.83], [3.93, 16.01, 31.53], [2.91, 18.93, 31.36], [1.79, 15.41, 31.27], [0.75, 18.08, 31.0], [3.9, 20.81, 30.84], [2.86, 17.27, 31.06], [1.82, 20.11, 30.81], [1.88, 16.73, 29.57], [0.83, 19.59, 29.39], [3.95, 16.06, 29.34], [2.91, 18.76, 29.08], [1.88, 14.5, 28.88], [0.83, 17.94, 28.84], [3.97, 20.81, 28.66], [3.99, 17.37, 27.55], [2.95, 20.25, 27.37], [1.9, 16.72, 27.34], [0.87, 19.42, 27.09], [4.01, 15.15, 26.86], [2.96, 18.6, 26.84], [1.92, 14.5, 26.65], [1.94, 18.03, 25.55], [0.9, 20.9, 25.36], [4.03, 17.38, 25.34], [3.0, 20.08, 25.11], [1.96, 15.81, 24.84], [0.92, 19.25, 24.84], [4.05, 15.16, 24.64], [4.09, 18.69, 23.53], [3.04, 14.59, 23.33], [2.0, 18.04, 23.31], [0.97, 20.75, 23.14], [4.1, 16.48, 22.83], [3.06, 19.92, 22.85], [2.01, 15.82, 22.61], [2.06, 19.42, 21.49], [1.03, 15.27, 21.24], [4.16, 18.76, 21.32], [3.11, 0.52, 21.26], [2.08, 17.16, 20.81], [1.06, 20.62, 20.87], [0.0, 16.6, 20.68]], "relaxed_positions_A": [[2.08, 20.92, 6.87], [4.17, 1.23, 7.8], [4.17, 4.0, 7.8], [2.08, 2.61, 8.29], [4.17, 2.62, 9.9], [0.01, 5.23, 9.99], [2.09, 2.62, 11.4], [0.0, 3.92, 12.2], [0.0, 1.31, 12.2], [2.09, 5.23, 12.95], [0.01, 5.25, 14.47], [4.16, 2.6, 14.46], [2.04, 20.89, 16.04], [4.13, 1.31, 16.81], [4.15, 3.89, 16.65], [1.99, 2.61, 17.67], [4.02, 2.85, 19.01], [3.96, 20.68, 18.85], [2.08, 5.23, 6.87], [4.17, 6.46, 7.8], [4.17, 9.23, 7.8], [2.08, 7.85, 8.29], [4.17, 7.85, 9.9], [0.01, 10.46, 9.99], [2.09, 7.85, 11.4], [0.0, 9.15, 12.2], [0.0, 6.54, 12.2], [2.09, 10.46, 12.95], [0.02, 10.44, 14.46], [0.04, 7.84, 14.44], [2.11, 5.24, 15.99], [0.1, 6.61, 16.74], [0.1, 9.12, 16.72], [2.3, 7.89, 17.71], [0.45, 8.0, 19.29], [4.1, 5.35, 18.83], [2.08, 10.46, 6.87], [4.17, 11.69, 7.8], [4.17, 14.46, 7.8], [2.08, 13.08, 8.29], [4.17, 13.08, 9.9], [0.01, 15.69, 9.99], [2.09, 13.08, 11.4], [0.0, 14.39, 12.2], [0.0, 11.77, 12.2], [2.09, 15.69, 12.95], [4.15, 15.68, 14.42], [-0.0, 13.06, 14.38], [2.13, 10.43, 15.96], [-0.01, 11.81, 16.61], [4.14, 14.3, 16.58], [2.04, 13.06, 17.55], [4.14, 13.09, 19.04], [0.02, 10.6, 18.77], [2.08, 15.69, 6.87], [4.17, 16.92, 7.8], [4.17, 19.69, 7.8], [2.08, 18.31, 8.29], [4.17, 18.31, 9.9], [0.01, 0.0, 9.99], [2.09, 18.31, 11.4], [0.0, 19.62, 12.2], [0.0, 17.0, 12.2], [2.09, 20.92, 12.95], [4.15, 20.92, 14.51], [4.15, 18.3, 14.42], [2.04, 15.69, 15.92], [4.12, 17.0, 16.62], [4.14, 19.48, 16.71], [2.04, 18.2, 17.73], [4.14, 17.98, 19.13], [3.88, 15.53, 18.68], [3.97, 9.07, 31.56], [2.95, 12.0, 31.39], [1.83, 8.48, 31.3], [0.79, 11.15, 31.03], [3.94, 13.88, 30.87], [2.9, 10.34, 31.09], [1.86, 13.18, 30.84], [1.92, 9.8, 29.6], [0.87, 12.66, 29.42], [3.99, 9.12, 29.37], [2.95, 11.83, 29.11], [1.92, 7.56, 28.91], [0.87, 11.01, 28.87], [4.01, 13.87, 28.69], [4.03, 10.44, 27.58], [2.99, 13.31, 27.4], [1.95, 9.78, 27.37], [0.91, 12.49, 27.12], [4.05, 8.22, 26.89], [3.0, 11.66, 26.88], [1.96, 7.57, 26.68], [1.98, 11.09, 25.58], [0.94, 13.97, 25.39], [4.07, 10.44, 25.37], [3.03, 13.15, 25.11], [1.98, 8.87, 24.88], [0.94, 12.32, 24.84], [4.06, 8.21, 24.67], [4.09, 11.75, 23.53], [3.03, 7.64, 23.37], [2.01, 11.09, 23.32], [0.98, 13.8, 23.07], [4.08, 9.5, 22.87], [3.07, 12.97, 22.78], [1.98, 8.85, 22.65], [2.05, 12.44, 21.42], [0.97, 8.26, 21.29], [4.14, 11.73, 21.3], [3.11, 14.5, 21.17], [2.01, 10.15, 20.87], [1.01, 13.65, 20.72], [4.04, 9.45, 20.71], [3.97, 2.1, 31.56], [2.95, 5.03, 31.39], [1.83, 1.5, 31.3], [0.79, 4.18, 31.03], [3.94, 6.91, 30.87], [2.9, 3.37, 31.09], [1.86, 6.2, 30.84], [1.92, 2.83, 29.6], [0.87, 5.68, 29.42], [3.99, 2.15, 29.37], [2.95, 4.85, 29.11], [1.92, 0.59, 28.91], [0.87, 4.03, 28.87], [4.01, 6.9, 28.69], [4.03, 3.46, 27.58], [2.99, 6.34, 27.4], [1.95, 2.81, 27.37], [0.91, 5.51, 27.12], [4.05, 1.24, 26.89], [3.0, 4.69, 26.88], [1.96, 0.59, 26.68], [1.98, 4.12, 25.58], [0.94, 7.0, 25.39], [4.07, 3.47, 25.37], [3.02, 6.17, 25.13], [2.0, 1.9, 24.91], [0.94, 5.34, 24.87], [4.09, 1.24, 24.71], [4.08, 4.79, 23.58], [3.08, 0.69, 23.41], [2.01, 4.13, 23.37], [0.94, 6.8, 23.09], [4.13, 2.57, 22.93], [3.04, 5.98, 22.82], [2.05, 1.93, 22.7], [2.03, 5.43, 21.45], [1.07, 1.35, 21.36], [4.13, 4.71, 21.42], [3.02, 7.47, 21.19], [2.08, 3.19, 20.83], [0.95, 6.6, 20.78], [4.16, 2.56, 20.84], [3.97, 16.05, 31.56], [2.95, 18.98, 31.39], [1.83, 15.45, 31.3], [0.79, 18.12, 31.03], [3.94, 20.86, 30.87], [2.9, 17.32, 31.09], [1.86, 20.15, 30.84], [1.92, 16.77, 29.6], [0.87, 19.63, 29.42], [3.99, 16.1, 29.37], [2.95, 18.8, 29.11], [1.92, 14.54, 28.91], [0.87, 17.98, 28.87], [4.01, 20.85, 28.69], [4.03, 17.41, 27.58], [2.99, 20.29, 27.4], [1.95, 16.76, 27.37], [0.91, 19.46, 27.12], [4.05, 15.19, 26.89], [3.0, 18.64, 26.88], [1.96, 14.54, 26.68], [1.98, 18.07, 25.58], [0.94, 20.95, 25.39], [4.07, 17.42, 25.37], [3.04, 20.12, 25.13], [2.0, 15.84, 24.87], [0.95, 19.29, 24.86], [4.08, 15.19, 24.66], [4.12, 18.74, 23.55], [3.06, 14.63, 23.35], [2.04, 18.09, 23.33], [1.01, 20.8, 23.14], [4.12, 16.52, 22.86], [3.09, 19.97, 22.85], [2.03, 15.87, 22.63], [2.1, 19.45, 21.48], [1.06, 15.31, 21.23], [4.2, 18.8, 21.31], [3.14, 0.61, 21.25], [2.1, 17.2, 20.82], [1.1, 20.68, 20.88], [0.01, 16.62, 20.69]], "largest_force_eV_per_A": 0.014}, "run_times": ["structure search with the learned potential PET-MAD and D3 (198 atoms): 543 s on 16 vCPUs (AMD EPYC).", "r²SCAN+rVV10 relaxation of a slab in our DFT code, 5 runs (72 to 198 atoms): 106 to 2,235 s each on 16 vCPUs (AMD EPYC, Intel Xeon).", "r²SCAN+rVV10 single point of a slab in our DFT code, 2 runs (198 atoms): 222 to 296 s each on 60 vCPUs (AMD EPYC, Intel Xeon).", "r²SCAN+rVV10 single point of a slab in our DFT code, 3 runs (72 to 126 atoms): 54 to 138 s each on 16 vCPUs (AMD EPYC)."]}